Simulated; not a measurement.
{"formula": "Ba2ZnPuS5", "space_group": "Cmc2_1", "property": "effective masses", "method": {"name": "r²SCAN+rVV10 without spin–orbit coupling or phonons, as the bare bands' conductivity masses, averaged over each edge's carriers at 300 K", "program": "The DFT code and BoltzTraP2 26.3.1"}, "notes": ["A carrier's mass is the harmonic mean over directions.", "The distance to the next band is the least at one k-point, among the states within 0.1 eV of the edge.", "A density-of-states mass is that of one band with both spins which would hold as many carriers.", "The moments are held in their order, which a real crystal may have lost at 300 K. Another order, even of nearly the same energy, can halve or double a heavy mass.", "In reality an actinide's 5f bands are much changed by spin–orbit coupling and by correlation, which are left out, so the figures for any edge that is made of them are only a rough guide.", "Coordinates of k are in the reciprocal axes of the conventional cell.", "The remaining notes are on the crystal's structure and ground state.", "A partly filled 5f shell has several states in r²SCAN, and a calculation can end in one that is up to 0.1 eV per atom above the lowest, with another gap and another ranking of the magnetic orders.", "r²SCAN puts the filled 5f levels of plutonium too high and the empty ones too low, so the real gap may be much wider than r²SCAN's.", "With spin–orbit coupling a gap in r²SCAN+rVV10 is usually too narrow, so it needn't be nearer the real one than the gap without.", "r²SCAN+rVV10 can choose the wrong magnetic order, or give one to a crystal that really has none."], "caution": "Some of these results are doubtful; see the notes after them.", "values": {"electron_mass_mₑ": 8.2, "electron_masses_by_direction_mₑ": {"along a": 4.0, "along b": 11, "along c": 36}, "electron_density_of_states_mass_mₑ": 7.2, "effective_density_of_conduction_states_at_300_K_per_cm3": 4.8e+20, "conduction_bottom_at": "zone-boundary point k = (0.5, 0.5, 0)", "distance_to_the_next_conduction_band_of_its_spin_eV": 0.0, "distance_to_the_conduction_bottom_of_the_other_spin_eV": 1.34, "hole_mass_mₑ": 3.3, "hole_masses_by_direction_mₑ": {"along b": 2.0, "along a": 4.4, "along c": 6.3}, "hole_density_of_states_mass_mₑ": 2.6, "effective_density_of_valence_states_at_300_K_per_cm3": 1.1e+20, "valence_top_at": "Γ", "distance_to_the_next_valence_band_of_its_spin_eV": 0.0, "distance_to_the_valence_top_of_the_other_spin_eV": 0.2}, "structure": {"cell": {"a": 4.121, "b": 17.729, "c": 12.725}, "sites": [["Ba", "4a", 0, 0.1123, 0], ["Ba", "4a", 0, 0.1245, 0.3664], ["Zn", "4a", 0, 0.4444, 0.2545], ["Pu", "4a", 0, 0.2008, 0.6692], ["S", "4a", 0, 0.0482, 0.6584], ["S", "4a", 0, 0.2936, 0.031], ["S", "4a", 0, 0.3103, 0.311], ["S", "4a", 0, 0.3477, 0.6807], ["S", "4a", 0, 0.5016, 0.4128]], "relaxed_in": "r²SCAN+rVV10", "starting_structure": "a calculated one from the Alexandria database"}, "ground_state": {"method": "r²SCAN+rVV10", "program": "dft", "energy_above_hull_meV_per_atom": 5, "magnetic_order": "ferromagnetic"}, "notes_on_the_results": {"notes": ["The gap of these bands, 0.69 eV, is well under HSE06's, 1.40, so their edges may be other states than the real ones, or have other shapes.", "The remaining notes are on the crystal's structure and ground state.", "The ground state's moments on plutonium are the spins alone, without the orbital moments that spin–orbit coupling brings. The real moments on plutonium, and their order, may be quite different, or they may vanish."], "on_the_method": {"known_error": "We have no test on magnets or on bands as narrow as its electrons' and holes', whose masses depend strongly on the functional, and whose real carriers often hop as small polarons."}}, "run_times": {"this_property": ["r²SCAN+rVV10 single point with band energies, 5 runs (18 atoms, 120 k-points, spin-polarised): from 4.1 min (bands at 28 k-points) to 7.8 min (bands at 229 k-points) on 16 vCPUs, summing to 31 min.", "BoltzTraP2, band interpolation and Boltzmann transport (18 atoms, 18 bands, 399 irreducible k-points): 6 s on 4 vCPUs (AMD EPYC).", "Together these used 8.2 vCPU-hours."]}}